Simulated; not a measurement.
{"formula": "Sr2ZnPdO5", "space_group": "Cmc2_1", "property": "elastic stiffness", "method": {"name": "r²SCAN, from the stresses under strains of about 1% with the atoms relaxed, at 0 K", "program": "dft", "known_error": "In our tests of r²SCAN on semiconductors and insulators without moments, the bulk modulus was typically 6% from the measured one (167 crystals), and the shear modulus 4%, mostly too high (57)."}, "notes": ["The constants are the independent ones, in Voigt's notation, with x along a and y in the plane of a and b.", "The first three moduli are a polycrystal's, as Hill's means of Reuss's and Voigt's bounds, and they give the sound speeds and the Debye temperature. The hydrostatic bulk modulus is a single crystal's, in the limit of zero pressure. The minimum conductivity is Cahill's estimate of what vibrations alone would carry in the same solid fully disordered, at high temperature, and isn't the crystal's.", "An elastically stable crystal can still have unstable vibrations.", "The remaining notes are on the crystal's structure and ground state.", "The gap of an oxide of Zn, Cd, In or tetravalent Sn in r²SCAN is often half the real one."], "values": {"bulk_modulus_GPa": 83.5, "shear_modulus_GPa": 43.0, "young_modulus_GPa": 110, "poisson_ratio": 0.28, "elastically_stable": true, "elastic_constants_GPa": {"C11": 232, "C12": 47.9, "C13": 50.1, "C22": 139, "C23": 71.2, "C33": 86.8, "C44": 52.9, "C55": 43.0, "C66": 48.0}, "density_g_per_cm3": 5.92, "hydrostatic_bulk_modulus_GPa": 78.5, "bulk_modulus_bounds_GPa": [78.5, 88.4], "shear_modulus_bounds_GPa": [37.9, 48.0], "universal_anisotropy_index": 1.5, "bulk_over_shear_modulus": 1.94, "young_moduli_along_x_y_z_GPa": [203, 80.2, 47.3], "linear_compressibilities_along_x_y_z_per_TPa": [2.01, 2.07, 8.67], "longitudinal_sound_speed_km_per_s": 4.88, "transverse_sound_speed_km_per_s": 2.69, "mean_sound_speed_km_per_s": 3.0, "debye_temperature_K": 377, "minimum_lattice_thermal_conductivity_W_per_m_K": 1.0}, "structure": {"cell": {"a": 3.28, "b": 14.184, "c": 10.296}, "sites": [["Sr", "4a", 0, 0.0998, 0], ["Sr", "4a", 0, 0.1297, 0.3717], ["Zn", "4a", 0, 0.4496, 0.2193], ["Pd", "4a", 0, 0.2174, 0.6521], ["O", "4a", 0, 0.0723, 0.6232], ["O", "4a", 0, 0.2745, 0.0289], ["O", "4a", 0, 0.2989, 0.2735], ["O", "4a", 0, 0.358, 0.678], ["O", "4a", 0, 0.4989, 0.3881]], "relaxed_in": "r²SCAN", "starting_structure": "a calculated one from the Alexandria database"}, "ground_state": {"method": "r²SCAN", "program": "dft", "energy_above_hull_meV_per_atom": 63, "magnetic_order": "none"}, "run_times": {"this_property": ["r²SCAN relaxation in a fixed cell for the elastic constants, 7 runs (18 atoms, 240 k-points): from 29 s (5 steps) to 94 s (6 steps) on 16 vCPUs, summing to 7.0 min.", "r²SCAN single point for the elastic constants (18 atoms, 240 k-points): 16 s on 16 vCPUs (Intel Xeon).", "Together these used 1.9 vCPU-hours."]}}